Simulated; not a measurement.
{"formula": "SrMg2In6", "space_group": "Immm", "property": "orbital make-up of the electronic states", "method": {"name": "r²SCAN, with Löwdin's projections of the states", "program": "our DFT code", "known_error": "In our tests on 61 crystals, our DFT code and VASP agreed within 0.05 eV on a centre and 1 point on a share nine times in ten, but another choice of orbitals often changes a share by 10 to 60% of itself, and typically moves a centre by 0.1 eV, or by 0.3 for an early metal's d and 0.7 for a metal's p."}, "notes": ["Our DFT code projects the states on free atoms' orbitals, made orthogonal by Löwdin's method, and our own script averages over energy, so counts and shares are approximate.", "A shell's centre is the mean energy of the middle 80% of its filled states, over all its element's atoms, and its marks are the means around their 10% and 90% points. Its count includes its share of the bonds, so a formally empty shell has one too.", "Energies are from the Fermi level, and states are counted down to −17 eV. A shell may have gaps between its marks, so its centre is a mean and needn't be a level. Weight in a distant band can pull a mark far out, and the centre too.", "Densities of states are of both spins, and are converged to about 5%, except beside narrow peaks and in dips. Those at the Fermi level are averaged over about 0.1 eV, so beside a steep edge they take in its tail.", "The rest of the states lies in shells that aren't named, such as most elements' outer s, or in no orbital, as between the atoms. Most metals' empty p shells aren't projected on, so their neighbours' counts and shares take in part of that weight.", "The empty d shell of Sr is projected on for the shares, and not for the counts.", "The d shell of Sr is wide enough to take in part of the neighbours' states, so its weight at the Fermi level can be too high.", "These states are calculated without spin–orbit coupling, which would split In 5p."], "structure": {"cell": {"a": 4.532, "b": 8.09, "c": 13.525}, "sites": [["Sr", "2a", 0, 0, 0], ["Mg", "4j", 0.5, 0, 0.3857], ["In", "4h", 0, 0.1762, 0.5], ["In", "8l", 0, 0.316, 0.3059]], "relaxed_in": "r²SCAN", "starting_structure": "a calculated one from the Alexandria database"}, "values": {"filled_shells": {"In 5s": {"electrons_per_atom": 1.2, "centre_eV": -5.92, "lower_mark_eV": -8.3, "upper_mark_eV": -2.3}, "In 5p": {"electrons_per_atom": 2.5, "centre_eV": -2.66, "lower_mark_eV": -6.5, "upper_mark_eV": -0.6}}, "states_at_the_fermi_level_per_eV_per_atom": 0.32, "mean_states_per_eV_per_atom_in_ranges_from_the_fermi_level": {"−1.5 to 0 eV": 0.42, "−0.3 to 0 eV": 0.32, "0 to 0.3 eV": 0.31, "0 to 1.5 eV": 0.35}, "shares_at_the_fermi_level_percent": {"In 5p": 72, "Sr 4d": 10, "In 5s": 9, "the rest": 9}, "states_at_the_fermi_level_per_eV_per_atom_of_its_element": {"Sr 4d": 0.3, "In 5s": 0.043, "In 5p": 0.35}}, "ground_state": {"method": "r²SCAN", "program": "our DFT code", "energy_above_hull_meV_per_atom": 40, "magnetic_order": "none"}, "notes_on_the_results": {"notes": ["Within 1.5 eV of the Fermi level the density of states, per eV and atom and averaged over about 0.1 eV, is highest (0.55) at −0.85 eV. It stays above half of that from −2.93 to +0.28 eV, which reaches beyond those 1.5 eV. Within 1.5 eV of the Fermi level it is lowest (0.22) at +0.45 eV."]}, "run_times": {"this_property": ["Our DFT code, r²SCAN single point with density of states, 2 runs (9 atoms, 8×8×8 k-mesh, 15×15×15 k-mesh for the density of states): 41 to 49 s each on 16 vCPUs (AMD EPYC).", "Of these, the runs added for the analysis of the shells (methods run: r²SCAN) used 13 vCPU-minutes.", "Of these, the runs added for the analysis of the Fermi level (methods run: r²SCAN) used 11 vCPU-minutes.", "A calculation may also rest on runs that weren't added for it."]}}